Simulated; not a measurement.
{"formula": "C14H16FN5O3", "space_group": "P-1", "property": "effective masses", "method": {"name": "r²SCAN+rVV10 without spin–orbit coupling or phonons, as the bare bands' conductivity masses, averaged over each edge's carriers at 300 K", "program": "The DFT code and BoltzTraP2 26.3.1"}, "notes": ["A carrier's mass is the harmonic mean over directions.", "The distance to the next band is the least at one k-point, among the states within 0.1 eV of the edge.", "A density-of-states mass gives the effective density of states at 300 K, and can lie under the conductivity mass where a band isn't parabolic.", "Coordinates of k are in the reciprocal axes of the conventional cell.", "The remaining notes are on the crystal's structure and ground state.", "In a crystal of molecules, the gap in r²SCAN+rVV10 was typically 35 to 45% narrower than by G₀W₀ in our tests."], "structure": {"cell": {"a": 7.853, "b": 10.095, "c": 10.482, "alpha": 60.92, "beta": 69.55, "gamma": 72.77}, "sites": [["C", "2i", 0.0651, 0.1758, 0.1889], ["C", "2i", 0.0785, 0.2459, 0.2723], ["C", "2i", 0.1383, 0.2454, 0.032], ["C", "2i", 0.1656, 0.3749, 0.204], ["C", "2i", 0.1913, 0.7578, 0.5361], ["C", "2i", 0.1818, 0.3513, 0.4471], ["C", "2i", 0.2162, 0.3755, 0.9621], ["C", "2i", 0.2305, 0.444, 0.0454], ["C", "2i", 0.2505, 0.5752, 0.2142], ["C", "2i", 0.3052, 0.5871, 0.966], ["C", "2i", 0.3022, 0.6545, 0.0607], ["C", "2i", 0.3264, 0.2157, 0.4934], ["C", "2i", 0.3235, 0.357, 0.5091], ["C", "2i", 0.3681, 0.8001, 0.0048], ["H", "2i", 0.0447, 0.3403, 0.5201], ["H", "2i", 0.083, 0.0104, 0.8656], ["H", "2i", 0.0459, 0.9954, 0.6212], ["H", "2i", 0.1265, 0.9166, 0.1635], ["H", "2i", 0.2024, 0.6429, 0.545], ["H", "2i", 0.2474, 0.8353, 0.4202], ["H", "2i", 0.2667, 0.4284, 0.8408], ["H", "2i", 0.2646, 0.7504, 0.6112], ["H", "2i", 0.263, 0.621, 0.2843], ["H", "2i", 0.2805, 0.1152, 0.5922], ["H", "2i", 0.2747, 0.3554, 0.6202], ["H", "2i", 0.4235, 0.8216, 0.794], ["H", "2i", 0.4204, 0.1012, 0.7428], ["H", "2i", 0.4356, 0.1967, 0.4039], ["H", "2i", 0.4328, 0.424, 0.4324], ["H", "2i", 0.4626, -0.0132, 0.1302], ["O", "2i", -0.0001, 0.1798, 0.4243], ["O", "2i", 0.3669, 0.6447, 0.8258], ["O", "2i", 0.3778, 0.8474, 0.0917], ["N", "2i", 0.0084, 0.0566, 0.7878], ["N", "2i", 0.0261, 0.9477, 0.7346], ["N", "2i", 0.1897, 0.4396, 0.2871], ["N", "2i", 0.4161, 0.8785, 0.8546], ["N", "2i", 0.5095, 1.0045, 0.7862], ["F", "2i", 0.1251, 0.1856, 0.9452]], "relaxed_in": "r²SCAN+rVV10", "starting_structure": "a measured one from the Crystallography Open Database"}, "values": {"electron_mass_mₑ": 4.0, "electron_masses_by_direction_mₑ": {"at 3° from a": 1.6, "at 20° from [1−1−1]": 10, "at 12° from the normal to the ac plane": 36}, "electron_density_of_states_mass_mₑ": 4.7, "effective_density_of_conduction_states_at_300_K_per_cm3": 2.5e+20, "conduction_bottom_at": "Γ", "distance_to_the_next_conduction_band_eV": 0.42, "hole_mass_mₑ": 8.4, "hole_masses_by_direction_mₑ": {"along [01−1]": 4.0, "at 26° from [1−1−1]": 13, "at 19° from [111]": 29}, "hole_density_of_states_mass_mₑ": 6.5, "effective_density_of_valence_states_at_300_K_per_cm3": 4.1e+20, "valence_top_at": "zone-boundary point k = (0, 0.5, 0)", "distance_to_the_next_valence_band_eV": 0.03}, "ground_state": {"method": "r²SCAN+rVV10", "program": "dft", "energy_above_hull_meV_per_atom": 309, "magnetic_order": "none"}, "notes_on_the_results": {"notes": ["The remaining notes are on the crystal's structure and ground state.", "Its volume ends 7% smaller than in the measured structure from which it began. The calculation leaves out thermal and zero-point expansion."], "on_the_method": {"known_error": "We have no test on crystals of molecules or on bands as narrow as its electrons' and holes', whose masses depend strongly on the functional, and whose real carriers often hop as small polarons."}}, "run_times": {"this_property": ["r²SCAN+rVV10 single point with band energies, 5 runs (78 atoms, 3×3×3 k-mesh): from 19 s (bands at 42 k-points) to 1.8 min (bands at 320 k-points) on 16 vCPUs, summing to 5.0 min.", "BoltzTraP2, band interpolation and Boltzmann transport (78 atoms, 6 bands, 490 irreducible k-points): 4 s on 4 vCPUs (Intel Xeon).", "Together these used 80 vCPU-minutes."]}}